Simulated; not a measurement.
{"material": "amorphous Si₆₄Al₃₆ oxynitride with 32% N", "family": "silicate glasses and oxynitrides", "design": {"base": "Si", "second": "Al", "second_percent": 36, "third": null, "third_percent": 0, "fourth": null, "fourth_percent": 0, "nitrogen": 32}, "nominal_atomic_percent": {"Al": 14.01, "N": 19.54, "O": 41.53, "Si": 24.91}, "method": "One cell of this glass, which learned potentials quenched from the melt and DFT then relaxed. One cell's values scatter about the glass's. Springs kept the hot anions from pairing. So fast a quench leaves more disorder than a real glass has, and the composition may really crystallise or unmix. VASP then calculated the cells in r²SCAN+rVV10 at one k-point, without spin. A cell counts as relaxed if no force is over 0.15 eV/Å. A learned potential proposes how the ions follow a strain or a field, and directions in which it slides are pinned. That can leave one cell's modulus a fifth too high. The moduli are Voigt's averages, an upper bound. Neighbours are counted within 1.32 times the cation's usual distance to its three nearest anions, and their means are over the cations. The mean bond length averages each kind of bond's median. The formation energy is from the elements' crystals and molecules, whose runs had their own cutoff and k-meshes, with no correction. The electrons' responses are plain r²SCAN's. The spectrum is of independent electrons on a finer mesh, with the empty bands raised by HSE06's shift. Tauc's line is fitted where α is 30,000 to 200,000 per cm, and no gap is given where it ends well below the cells' lowest transitions. The index is at 633 nm, from ε∞ in a finite field, with that spectrum's dispersion.", "check_against_measurements": {"summary": "Against measurements on dense films and bulk glasses of oxides and oxynitrides, this method's mean error, and its root-mean-square error in a change, were: density 1% low and 5% (45 cases); Young's modulus 18% low and 21% (29 cases); index 1% high and 3% (34 cases); dielectric constant κ 3% low and 37% (76 cases); Tauc gap 13% low and 23% (31 cases, and 1 with no value). Over amorphous materials of all sorts, they were 1% high and 2% for 50 bond lengths, and 1% high and 13% for 53 coordination numbers. No formation energy or thermal conductivity was compared.", "properties": {"density": {"bar": "met", "least_change_taken_as_resolved": "12%"}, "Young's modulus": {"bar": "missed, with an error in a change of 21% (23% among films), against a bar of 11% and 64% for predicting no change", "least_change_taken_as_resolved": "26%"}, "refractive index": {"bar": "missed, with an error in a change of 4.1% among films, against a bar of 3.5% and 19% for predicting no change", "least_change_taken_as_resolved": "7%"}, "dielectric constant κ": {"bar": "missed, with an error in a change of 37% (45% among films), against a bar of 15% and 90% for predicting no change", "least_change_taken_as_resolved": "57%"}, "Tauc gap": {"bar": "missed, with an error in a change of 23%, against a bar of 9% and 39% for predicting no change", "least_change_taken_as_resolved": "26%"}, "mean bond length": {"bar": "missed, with an error in a change of 2.7% among films, against a bar of 2% and 22% for predicting no change", "least_change_taken_as_resolved": "4%"}, "mean coordination number": {"bar": "missed, with an error in a change of 13% (15% among films), against a bar of 10% and 69% for predicting no change", "least_change_taken_as_resolved": "17%"}}}, "atoms_in_the_cell": {"Al": 14, "N": 20, "O": 43, "Si": 26}, "density_g_per_cm3": 2.633, "youngs_modulus_gpa": 121.95, "mean_coordination": 4.05, "mean_bond_length_angstrom": 1.726, "formation_energy_ev_per_atom": -2.322, "bulk_modulus_gpa": 76.157, "shear_modulus_gpa": 49.448, "failures": [], "structure_from_the_learned_potential": {"cubic_cell_side_angstrom": 10.961, "positions_angstrom": {"Al": [[9.839, 4.371, 7.12], [3.248, 1.966, 8.2], [3.89, 7.244, 5.749], [10.411, 9.387, 7.923], [1.635, 1.22, 2.146], [8.287, 7.899, 8.392], [9.436, 9.058, 10.827], [4.349, 8.38, 0.31], [9.627, 6.953, 5.805], [7.068, 8.158, 4.596], [9.44, 10.822, 1.942], [5.91, 0.113, 1.02], [1.965, 5.993, 0.372], [10.846, 5.02, 4.051]], "N": [[1.505, 4.069, 4.749], [5.43, 9.339, 1.477], [3.184, 4.755, 10.672], [7.983, 8.131, 2.88], [5.265, 1.77, 1.353], [10.911, 6.643, 3.04], [6.047, 10.115, 7.759], [10.362, 5.381, 5.736], [2.332, 6.847, 4.716], [2.309, 8.531, 0.161], [0.647, 1.399, 5.127], [3.578, 0.113, 8.457], [3.517, 5.443, 6.571], [10.482, 10.163, 6.286], [3.992, 8.436, 7.134], [1.803, 2.507, 9.468], [5.527, 7.257, 4.993], [7.782, 9.56, 5.615], [10.36, 9.065, 1.6], [0.738, 6.699, 10.08]], "O": [[7.899, 6.744, 5.506], [9.577, 10.793, 3.861], [9.873, 1.956, 9.17], [7.761, 8.874, 0.203], [0.257, 3.115, 7.211], [3.056, 1.224, 3.166], [8.597, 9.748, 8.274], [2.586, 2.219, 6.605], [7.153, 3.291, 2.263], [9.917, 8.308, 4.543], [9.62, 5.366, 0.395], [6.673, 7.5, 8.018], [9.751, 7.761, 7.362], [1.764, 8.759, 2.873], [10.823, 9.289, 9.709], [8.376, 3.515, 6.774], [4.512, 3.168, 8.089], [4.853, 8.959, 9.564], [7.575, 10.694, 1.962], [4.83, 6.73, 0.253], [5.853, 4.224, 0.104], [2.586, 2.54, 1.249], [9.819, 5.085, 8.708], [9.099, 2.243, 4.64], [4.654, 3.405, 3.288], [0.746, 0.656, 7.869], [6.058, 4.942, 6.637], [10.282, 4.024, 2.756], [6.61, 2.489, 4.867], [9.412, 0.225, 0.179], [10.814, 1.3, 2.555], [1.461, 10.835, 1.136], [9.116, 7.386, 9.851], [1.647, 8.87, 8.269], [5.855, 0.355, 10.245], [2.24, 10.29, 6.187], [6.68, 4.967, 4.1], [7.601, 2.231, 10.816], [9.984, 2.714, 0.612], [2.375, 6.325, 2.019], [5.014, 5.575, 8.894], [0.936, 4.336, 0.567], [7.842, 1.01, 6.756]], "Si": [[1.634, 7.14, 3.183], [3.998, 2.241, 2.343], [4.762, 5.305, 10.476], [10.355, 4.158, 1.18], [2.192, 3.443, 10.825], [5.093, 10.627, 9.075], [9.139, 1.76, 10.617], [2.356, 5.331, 5.422], [6.273, 3.503, 3.626], [10.109, 6.062, 9.936], [0.872, 0.168, 6.283], [1.34, 2.8, 5.836], [1.302, 9.282, 1.41], [5.434, 8.506, 7.999], [7.11, 9.027, 1.668], [7.527, 10.42, 7.079], [9.743, 7.886, 2.841], [7.928, 2.343, 5.818], [4.72, 4.685, 7.56], [1.259, 8.285, 9.785], [10.287, 1.357, 4.097], [6.455, 5.894, 5.402], [0.423, 2.093, 8.579], [9.372, 9.751, 5.137], [6.455, 2.917, 0.826], [2.94, 9.713, 7.543]]}}, "structure_relaxed_by_dft": {"cubic_cell_side_angstrom": 10.94, "positions_angstrom": {"Al": [[9.816, 4.357, 7.12], [3.244, 1.957, 8.182], [3.883, 7.237, 5.735], [10.438, 9.362, 7.906], [1.613, 1.234, 2.168], [8.289, 7.891, 8.384], [9.411, 9.087, 10.8], [4.329, 8.369, 0.326], [9.61, 6.931, 5.8], [7.054, 8.148, 4.582], [9.426, 10.81, 1.943], [5.892, 0.118, 1.036], [1.963, 5.951, 0.366], [10.828, 5.006, 4.044]], "N": [[1.509, 4.056, 4.718], [5.413, 9.323, 1.487], [3.183, 4.725, 10.644], [7.968, 8.12, 2.87], [5.238, 1.775, 1.355], [10.895, 6.625, 3.027], [6.04, 10.082, 7.764], [10.33, 5.353, 5.724], [2.342, 6.826, 4.693], [2.319, 8.567, 0.154], [0.65, 1.395, 5.097], [3.568, 0.107, 8.436], [3.519, 5.424, 6.551], [10.476, 10.13, 6.263], [3.979, 8.402, 7.139], [1.792, 2.483, 9.447], [5.519, 7.249, 4.988], [7.766, 9.535, 5.614], [10.344, 9.052, 1.597], [0.75, 6.697, 10.077]], "O": [[7.889, 6.733, 5.486], [9.548, 10.773, 3.858], [9.839, 1.943, 9.129], [7.74, 8.865, 0.194], [0.252, 3.101, 7.184], [3.039, 1.232, 3.184], [8.601, 9.733, 8.261], [2.587, 2.216, 6.587], [7.141, 3.277, 2.26], [9.891, 8.282, 4.533], [9.6, 5.365, 0.41], [6.678, 7.478, 8.008], [9.751, 7.742, 7.351], [1.759, 8.751, 2.868], [10.811, 9.281, 9.702], [8.345, 3.514, 6.787], [4.508, 3.16, 8.088], [4.838, 8.934, 9.56], [7.56, 10.689, 1.955], [4.803, 6.718, 0.258], [5.852, 4.225, 0.096], [2.571, 2.541, 1.262], [9.822, 5.07, 8.707], [9.067, 2.246, 4.648], [4.632, 3.428, 3.28], [0.749, 0.642, 7.841], [6.053, 4.926, 6.621], [10.272, 3.994, 2.755], [6.573, 2.482, 4.868], [9.394, 0.21, 0.162], [10.763, 1.295, 2.543], [1.455, 10.838, 1.143], [9.117, 7.386, 9.844], [1.617, 8.86, 8.235], [5.826, 0.359, 10.241], [2.253, 10.267, 6.152], [6.68, 4.962, 4.086], [7.578, 2.22, 10.793], [9.963, 2.703, 0.591], [2.377, 6.327, 1.995], [4.995, 5.583, 8.871], [0.931, 4.325, 0.555], [7.825, 1.007, 6.752]], "Si": [[1.633, 7.129, 3.168], [3.978, 2.246, 2.349], [4.752, 5.296, 10.456], [10.332, 4.142, 1.177], [2.187, 3.421, 10.799], [5.077, 10.602, 9.069], [9.113, 1.747, 10.58], [2.389, 5.303, 5.378], [6.256, 3.5, 3.621], [10.101, 6.059, 9.93], [0.88, 0.162, 6.249], [1.34, 2.795, 5.815], [1.299, 9.282, 1.405], [5.425, 8.47, 7.999], [7.086, 9.011, 1.659], [7.513, 10.396, 7.078], [9.725, 7.867, 2.833], [7.893, 2.346, 5.824], [4.718, 4.673, 7.547], [1.264, 8.285, 9.775], [10.249, 1.361, 4.095], [6.445, 5.888, 5.389], [0.417, 2.076, 8.552], [9.353, 9.727, 5.131], [6.434, 2.911, 0.822], [2.937, 9.694, 7.519]]}}, "run_times": ["melt and quench on the learned potential PET-MAD-S 1.6 (with VASP's single points, to correct its pressure), 6 runs (100 to 103 atoms): 4,399 to 6,010 s each on 4 vCPUs (AMD EPYC, Intel Xeon).", "r²SCAN+rVV10 relaxation in VASP, 6 runs (100 to 103 atoms): 173 to 779 s each on 16 vCPUs (AMD EPYC, Intel Xeon).", "r²SCAN response to a field in VASP, 4 runs (100 to 103 atoms): 546 to 1,316 s each on 16 vCPUs (AMD EPYC, Intel Xeon).", "r²SCAN+rVV10 force constants in VASP, 4 runs (100 to 103 atoms): 360 to 1,029 s each on 16 vCPUs (AMD EPYC, Intel Xeon).", "r²SCAN+rVV10 elastic constants in VASP, 6 runs (100 to 103 atoms): 430 to 974 s each on 16 vCPUs (AMD EPYC, Intel Xeon).", "HSE06 levels in VASP, 4 runs (100 to 103 atoms): 145 to 152 s each on 16 vCPUs (AMD EPYC).", "r²SCAN optical spectrum in VASP, 4 runs (100 to 103 atoms): 274 to 705 s each on 16 vCPUs (AMD EPYC, Intel Xeon)."]}